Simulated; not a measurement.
{"formula": "Sc2ZrZnN", "space_group": "P4/mmm", "property": "relaxed structure and formation energy", "method": {"name": "r²SCAN", "program": "dft", "known_error": "On compounds other than oxides and halides in our tests, it missed measured formation enthalpies by 0.06 eV per atom and volumes by 1.6% on average. Its competing phases and elements may have used any of our builds. Put on one zero, their energies agreed within 0.13 meV per atom in nine of ten, but about one magnetic run in fifty ended in another state."}, "notes": ["A learned potential took the relaxation's first steps, and DFT finished it. No distortion of lower symmetry was looked for, except any that an order of spins or orbitals brings, so the crystal may be unstable against one.", "The hull is built from a list of measured and predicted phases of these elements, in the same method. Most of those were relaxed by a learned potential and then loosely by DFT, which in a few left the potential's cell as it was.", "In our tests the cohesive energies of 22 transition metals missed by 0.4 eV per atom on average, and a compound carries its elements' errors in proportion.", "The states at the Fermi level are averaged over about 0.1 eV.", "Our list of phases has no other structure of this formula, so none was compared."], "values": {"formation_energy_eV_per_atom": -1.049, "energy_above_hull_meV_per_atom": 28, "cohesive_energy_eV_per_atom": 5.05, "band_gap_eV": 0.0, "states_at_fermi_level_per_eV_per_atom": 0.38, "unenhanced_sommerfeld_coefficient_mJ_per_K2_per_mol_of_atoms": 0.89, "density_g_per_cm3": 5.1, "volume_Å3_per_atom": 16.96, "magnetic_order": "none", "dimensions_of_bonding": 3, "is_polar": false, "nearest_neighbours_Å": {"Sc–N": 2.18, "Zr–N": 2.23, "Zr–Zn": 3.09}, "neighbours": {"Sc": "2 N at 2.18 Å (180° apart), 4 Sc at 3.09 Å, 4 Zr at 3.12 Å and 4 Zn at 3.12 Å", "Zr": "2 N at 2.23 Å (180° apart), 4 Zn at 3.09 Å and 8 Sc at 3.12 Å", "Zn": "4 Zr at 3.09 Å and 8 Sc at 3.12 Å [cuboctahedron]", "N": "4 Sc at 2.18 Å and 2 Zr at 2.23 Å [NSc₄Zr₂ octahedron]"}, "lowest_mixture_of_other_formulas": [{"formula": "Sc3ZnN", "space_group": "R-3c", "share_of_atoms": 0.667, "formation_energy_eV_per_atom": -1.109, "structure_is_from": "OQMD"}, {"formula": "Zr3ZnN", "space_group": "Cmcm", "share_of_atoms": 0.333, "formation_energy_eV_per_atom": -1.012, "structure_is_from": "the Materials Project"}], "energy_above_that_mixture_meV_per_atom": 28}, "structure": {"cell": {"a": 4.364, "c": 4.453}, "sites": [["Sc", "2e", 0, 0.5, 0.5], ["Zr", "1a", 0, 0, 0], ["Zn", "1c", 0.5, 0.5, 0], ["N", "1b", 0, 0, 0.5]], "relaxed_in": "r²SCAN", "before_relaxation": {"source": "a calculated one from the Alexandria database", "space_group": "P4/mmm", "cell": {"a": 4.387, "c": 4.483}, "sites": [["Sc", "2e", 0, 0.5, 0.5], ["Zr", "1a", 0, 0, 0], ["Zn", "1c", 0.5, 0.5, 0], ["N", "1b", 0, 0, 0.5]]}}, "notes_on_the_results": {"notes": ["The formation energy is relative to hcp Sc (ferromagnetic in r²SCAN, unlike the real metal; the moments lower that metal by about 40 meV per Sc atom), ω-Zr (lower in r²SCAN than its usual form), hcp Zn and N₂ molecules.", "No lower state came from starting with parallel or opposed spins."]}, "run_times": {"relaxation_and_ground_state": ["The learned potential PET-MAD, first guess at the structure, which DFT may not use (5 atoms): 8 s on 4 vCPUs (AMD EPYC).", "r²SCAN single point, 14 runs: from 5 s (5 atoms, 392 k-points, light settings) to 15 s (10 atoms, 192 k-points, spin-polarised, light settings) on 4 vCPUs (AMD EPYC), summing to 2.2 min.", "r²SCAN relaxation (5 atoms, 432 k-points, 5 steps): 12 s on 4 vCPUs (AMD EPYC).", "r²SCAN single point with band energies (5 atoms, 500 k-points, bands at 249 k-points): 13 s on 4 vCPUs (AMD EPYC).", "Together these used 11 vCPU-minutes."]}}